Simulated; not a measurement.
{"material": "amorphous SiO₂/largely crystalline HfO₂ with an oxide layer of 75% Mg and 25% Sc", "family": "dipole layers between amorphous silica and largely crystalline hafnia", "design": {"dopant": "Mg", "codopant": "Sc", "share": 25}, "added_cations_1e14_per_cm2": {"Mg": 5.44, "Sc": 1.81}, "method": "Learned potentials made this structure. NEP89 quenched the two films, and PET-MAD relaxed them, and then, with every mass set to 25 u, melted the middle of the stack at 5000 K, held it at 3200 K for 4.5 ps, cooled it to 1400 K in 9 ps and then to 100 K, and relaxed it. r²SCAN at 500 eV (PAW, Γ point, dipole correction) then relaxed it for up to 12 steps, towards 0.12 eV/Å. Atoms tagged 0 stayed where the potentials put them, and those tagged 2 moved as one body. The undoped stacks' and crystalline oxides' values were calculated beforehand in the DFT code, with the same PAW files. A threshold shift is the vacuum step of a blank, which is the same stack with a layer of HfO₂, less this stack's.", "check_against_measurements": "This method missed its check: for six elements, differences between mean shifts were 0.32 V off, where 0.25 was allowed and predicting no change gives 0.44. That supports a large change's direction, and not its size. The other quantities are unchecked. Measured with Sc alone, in other stacks: −0.05 V for a whole film of its oxide, with fixed charge taken out (Adachi et al., ECS Transactions 11(4), 157, 2007).", "limits": "There is no silicon channel, gate metal or fixed charge, and the layer was put at the interface by hand. The potentials have no explicit long-range electrostatics. PET-MAD's energies favour large dipoles more than r²SCAN's do, so it probably exaggerates differences between layers. The slab's free faces can set its gap. The melt's height is fixed by an assumed volume for each oxide, which the added thickness mostly repeats.", "note": "This is one small glass. Its step scatters from glass to glass by 0.6 to 1.2 V, depending on the layer, so only the mean of many is a prediction. A state's shares are as the DFT code divides it among the atoms, and another division would give other shares.", "zero_of_the_shifts": "The blank only adds HfO₂ to HfO₂, which should shift nothing, yet its vacuum step lies 0.26 ± 0.05 V from that of the stack with no layer, for an unknown cause. So the zero of these shifts is unsure by about that much, and those from the blank were mostly more negative than the measured ones.", "threshold_shift_of_all_cells_V": {"mean": -0.385, "standard_error": 0.079, "cells": 128, "mean_from_the_stack_with_no_layer": -0.121}, "r2SCAN": {"vacuum_step_hafnia_less_silica_eV": -1.31, "slab_gap_eV": 4.376, "highest_filled_state_shares": {"O": 0.94, "Si": 0.0, "Hf": 0.04, "Mg": 0.02, "Sc": 0.0}, "lowest_empty_state_shares": {"O": 0.49, "Si": 0.04, "Hf": 0.25, "Mg": 0.16, "Sc": 0.07}, "threshold_shift_V": 0.081, "largest_force_left_eV_per_angstrom": 0.123, "dopants": {"Mg": {"effective_coordination_number": 4.2, "oxygen_bond_angstrom": 2.013, "share_of_its_oxygens_on_Si": 0.4, "share_of_its_oxygens_on_Hf": 0.6}, "Sc": {"effective_coordination_number": 4.87, "oxygen_bond_angstrom": 2.077, "share_of_its_oxygens_on_Si": 0.4, "share_of_its_oxygens_on_Hf": 0.6}}, "Si_O_Si_bridges": 45, "oxygens_on_one_Si": 6, "O_O_bonds": 0}, "structure_from_the_learned_potentials": {"cell_angstrom": [10.5, 10.5, 28.0], "elements": "O Si O O Si Si O O O O O Si O Si O Si O O Si O O O O Si Si O Si O Si O Si O O O Si Si O O Si O O O Si O Si O Si Si Si O O O Si Si O O O Si O O O O O O O Si O O O O O O O O O Hf Hf O O O O O O O O Hf O O O O O O O Hf O O O O O O Hf Hf O O O O Hf O Hf Hf O O O Hf Hf O O O O Hf O O O Hf O Hf O O O Hf Hf Hf O Hf O Hf O Hf Hf Hf Hf O O Hf Mg O O O Mg O O Sc Mg Mg O O Mg Mg Sc O O", "tags": "10000011001001100010110110111100101010111001000100110000111000100000101021221112222212211222121221111221111112211112122111212222222222111122111111111111111111111", "positions_angstrom": [[8.405, 9.257, 9.739], [5.124, 1.172, 6.325], [5.323, 3.706, 8.663], [8.865, 1.651, 6.028], [7.66, 2.62, 6.547], [10.136, 1.412, 6.998], [9.532, 2.381, 13.208], [3.648, 0.509, 10.684], [8.237, 4.099, 6.295], [4.528, 6.225, 8.669], [0.791, 7.99, 12.477], [8.641, 9.618, 8.155], [7.549, 8.554, 5.304], [3.868, 0.374, 12.325], [6.481, 2.615, 12.925], [0.167, 6.698, 8.69], [8.772, 8.165, 7.453], [3.753, 8.69, 9.13], [2.895, 10.017, 9.553], [9.89, 0.076, 7.877], [8.777, 4.042, 10.132], [8.0, 0.571, 12.189], [0.75, 8.021, 7.893], [0.539, 6.62, 11.644], [1.293, 9.46, 12.0], [2.434, 0.303, 8.189], [7.538, 8.061, 10.472], [7.437, 8.138, 12.08], [2.085, 4.168, 11.047], [3.33, 4.291, 10.03], [5.025, 7.752, 8.714], [9.002, 6.321, 5.485], [6.281, 1.771, 10.382], [10.246, 2.674, 8.027], [9.58, 1.224, 12.1], [6.013, 2.256, 8.86], [2.287, 3.125, 12.196], [3.163, 4.462, 7.266], [9.988, 3.018, 9.65], [1.842, 5.696, 11.635], [5.554, 0.101, 12.353], [3.552, 1.296, 5.945], [1.809, 5.321, 6.964], [2.743, 9.75, 12.737], [9.44, 5.14, 6.513], [1.423, 5.681, 8.517], [2.34, 0.419, 6.579], [8.473, 5.36, 11.047], [8.935, 7.883, 5.845], [7.305, 10.165, 7.431], [1.577, 9.552, 10.403], [1.255, 1.789, 15.196], [4.047, 4.688, 8.658], [1.264, 8.144, 6.344], [5.156, 1.198, 7.963], [0.493, 4.634, 6.243], [6.057, 8.13, 9.865], [6.559, 1.378, 11.913], [9.73, 1.671, 10.543], [9.471, 5.82, 7.991], [0.996, 1.225, 6.174], [10.416, 8.448, 5.44], [9.754, 5.711, 12.045], [2.024, 6.709, 6.097], [6.22, 2.295, 5.835], [6.49, 9.203, 6.383], [7.465, 2.416, 8.151], [5.609, 8.139, 7.238], [0.072, 7.164, 10.192], [2.268, 9.375, 6.057], [0.814, 3.731, 10.147], [5.518, 10.246, 5.648], [4.502, 4.837, 22.646], [8.935, 4.421, 14.949], [6.986, 10.086, 20.879], [8.461, 3.086, 22.266], [9.544, 6.483, 18.491], [5.703, 8.343, 19.032], [2.77, 7.394, 15.812], [1.736, 3.083, 20.88], [4.504, 8.335, 22.643], [6.983, 3.087, 20.883], [9.708, 3.095, 20.678], [4.504, 1.336, 22.643], [8.059, 6.578, 10.081], [5.871, 4.837, 21.173], [4.461, 10.088, 20.686], [8.409, 4.673, 18.373], [8.306, 1.256, 18.816], [1.736, 6.583, 20.882], [2.062, 1.331, 22.693], [9.756, 1.338, 22.632], [0.404, 1.268, 18.951], [0.623, 4.833, 21.165], [0.456, 9.94, 17.009], [7.316, 8.337, 22.694], [2.061, 4.831, 22.695], [0.59, 6.505, 17.189], [3.448, 5.161, 17.696], [5.423, 1.318, 18.793], [1.496, 1.33, 17.102], [0.626, 8.332, 21.163], [4.458, 6.588, 20.688], [5.621, 4.938, 19.119], [8.161, 10.113, 16.838], [0.334, 3.169, 17.075], [6.932, 1.212, 17.16], [7.128, 8.293, 14.789], [7.124, 8.277, 16.836], [0.626, 1.332, 21.162], [7.317, 1.335, 22.693], [8.364, 2.587, 16.64], [0.133, 0.028, 12.426], [9.499, 10.007, 18.512], [4.565, 3.309, 18.445], [2.062, 8.334, 22.694], [5.596, 9.801, 16.93], [6.985, 6.586, 20.884], [1.739, 10.084, 20.877], [4.14, 6.042, 15.346], [8.41, 8.263, 18.544], [4.808, 6.862, 13.73], [9.754, 4.838, 22.639], [9.493, 2.975, 18.571], [9.756, 8.335, 22.634], [8.462, 6.584, 22.267], [4.456, 3.091, 20.688], [9.709, 6.587, 20.678], [7.314, 4.836, 22.696], [3.207, 3.082, 22.272], [8.462, 10.084, 22.264], [5.873, 1.335, 21.172], [9.712, 10.087, 20.678], [3.208, 10.082, 22.269], [0.399, 8.333, 19.04], [7.641, 4.625, 16.396], [3.622, 4.093, 14.873], [4.557, 6.599, 18.577], [3.208, 6.582, 22.272], [5.874, 8.336, 21.171], [4.404, 9.885, 18.532], [5.488, 6.815, 16.774], [0.349, 4.794, 19.135], [1.608, 8.232, 17.239], [9.994, 2.782, 15.246], [7.339, 5.156, 12.171], [5.981, 1.236, 15.328], [3.838, 1.326, 13.671], [2.427, 2.728, 13.996], [5.857, 3.287, 16.904], [3.085, 10.449, 17.009], [6.685, 6.652, 13.541], [7.206, 9.571, 13.341], [4.385, 0.11, 15.474], [3.165, 8.196, 18.541], [8.242, 6.549, 16.744], [1.547, 4.654, 17.606], [8.096, 3.775, 13.332], [5.343, 3.027, 14.667], [6.296, 4.898, 14.812], [2.847, 2.586, 17.89]]}, "structure_after_r2SCAN": {"cell_angstrom": [10.5, 10.5, 28.0], "elements": "O Si O O Si Si O O O O O Si O Si O Si O O Si O O O O Si Si O Si O Si O Si O O O Si Si O O Si O O O Si O Si O Si Si Si O O O Si Si O O O Si O O O O O O O Si O O O O O O O O O Hf Hf O O O O O O O O Hf O O O O O O O Hf O O O O O O Hf Hf O O O O Hf O Hf Hf O O O Hf Hf O O O O Hf O O O Hf O Hf O O O Hf Hf Hf O Hf O Hf O Hf Hf Hf Hf O O Hf Mg O O O Mg O O Sc Mg Mg O O Mg Mg Sc O O", "tags": "10000011001001100010110110111100101010111001000100110000111000100000101021221112222212211222121221111221111112211112122111212222222222111122111111111111111111111", "positions_angstrom": [[8.416, 9.239, 9.739], [5.124, 1.172, 6.325], [5.323, 3.706, 8.663], [8.865, 1.651, 6.028], [7.66, 2.62, 6.547], [10.136, 1.412, 6.998], [9.441, 2.238, 13.024], [3.546, 0.484, 10.635], [8.237, 4.099, 6.295], [4.528, 6.225, 8.669], [0.776, 7.871, 12.483], [8.641, 9.618, 8.155], [7.549, 8.554, 5.304], [3.832, 0.197, 12.216], [6.397, 2.375, 12.8], [0.167, 6.698, 8.69], [8.772, 8.165, 7.453], [3.753, 8.69, 9.13], [2.842, 9.969, 9.519], [9.89, 0.076, 7.877], [8.789, 4.016, 10.061], [7.953, 0.369, 12.095], [0.75, 8.021, 7.893], [0.513, 6.498, 11.662], [1.248, 9.321, 11.929], [2.434, 0.303, 8.189], [7.535, 8.062, 10.494], [7.405, 8.129, 12.103], [2.095, 4.054, 11.037], [3.317, 4.29, 10.017], [5.025, 7.752, 8.714], [9.002, 6.321, 5.485], [6.281, 1.644, 10.312], [10.246, 2.674, 8.027], [9.497, 1.048, 11.959], [6.013, 2.256, 8.86], [2.377, 2.943, 12.1], [3.163, 4.462, 7.266], [9.974, 2.96, 9.635], [1.787, 5.534, 11.709], [5.482, -0.115, 12.176], [3.552, 1.296, 5.945], [1.809, 5.321, 6.964], [2.721, 9.57, 12.64], [9.44, 5.14, 6.513], [1.423, 5.681, 8.517], [2.34, 0.419, 6.579], [8.457, 5.308, 10.991], [8.935, 7.883, 5.845], [7.305, 10.165, 7.431], [1.534, 9.435, 10.336], [1.095, 1.294, 14.841], [4.047, 4.688, 8.658], [1.264, 8.144, 6.344], [5.156, 1.198, 7.963], [0.493, 4.634, 6.243], [6.06, 8.122, 9.862], [6.52, 1.133, 11.803], [9.65, 1.57, 10.429], [9.471, 5.82, 7.991], [0.996, 1.225, 6.174], [10.416, 8.448, 5.44], [9.691, 5.643, 12.042], [2.024, 6.709, 6.097], [6.22, 2.295, 5.835], [6.49, 9.203, 6.383], [7.465, 2.416, 8.151], [5.609, 8.139, 7.238], [0.088, 7.083, 10.212], [2.268, 9.375, 6.057], [0.806, 3.633, 10.163], [5.518, 10.246, 5.648], [4.433, 4.321, 22.295], [8.82, 4.096, 14.842], [6.918, 9.57, 20.528], [8.392, 2.571, 21.915], [9.4, 6.016, 18.193], [5.559, 7.832, 18.652], [2.626, 6.681, 15.627], [1.668, 2.567, 20.529], [4.435, 7.819, 22.292], [6.915, 2.572, 20.532], [9.64, 2.579, 20.327], [4.436, 0.82, 22.292], [8.058, 6.577, 10.09], [5.803, 4.321, 20.822], [4.393, 9.572, 20.335], [8.338, 4.166, 18.11], [8.271, 0.78, 18.506], [1.668, 6.067, 20.531], [1.993, 0.815, 22.342], [9.688, 0.822, 22.281], [0.367, 0.757, 18.591], [0.554, 4.318, 20.814], [0.27, 9.443, 16.624], [7.247, 7.822, 22.343], [1.992, 4.315, 22.344], [0.359, 6.089, 16.822], [3.209, 4.42, 17.697], [5.444, 0.794, 18.578], [1.385, 0.743, 16.706], [0.557, 7.816, 20.812], [4.389, 6.073, 20.337], [5.556, 4.421, 18.739], [8.022, 9.575, 16.608], [0.385, 2.682, 16.771], [6.881, 0.726, 16.928], [6.854, 7.95, 14.717], [6.899, 7.803, 16.766], [0.558, 0.817, 20.811], [7.248, 0.82, 22.342], [8.313, 2.12, 16.368], [0.084, -0.107, 12.3], [9.407, 9.512, 18.197], [4.439, 2.738, 18.171], [1.993, 7.818, 22.343], [5.443, 9.435, 16.694], [6.917, 6.07, 20.533], [1.67, 9.568, 20.526], [4.102, 5.578, 14.937], [8.293, 7.796, 18.368], [4.688, 6.524, 13.372], [9.686, 4.323, 22.288], [9.48, 2.499, 18.233], [9.688, 7.819, 22.283], [8.394, 6.069, 21.916], [4.388, 2.576, 20.337], [9.64, 6.071, 20.327], [7.246, 4.32, 22.345], [3.138, 2.566, 21.921], [8.394, 9.569, 21.913], [5.805, 0.82, 20.821], [9.643, 9.571, 20.327], [3.14, 9.566, 21.918], [0.323, 7.86, 18.689], [7.465, 4.178, 16.211], [3.542, 3.634, 14.75], [4.326, 6.012, 18.255], [3.14, 6.066, 21.921], [5.806, 7.821, 20.82], [4.207, 9.389, 18.213], [5.268, 6.288, 16.501], [0.26, 4.321, 18.782], [1.503, 7.787, 16.9], [9.88, 2.421, 14.999], [7.284, 5.006, 12.043], [6.123, 0.582, 14.91], [3.818, 1.068, 13.614], [2.321, 2.379, 13.852], [5.766, 2.667, 16.604], [2.856, 9.637, 16.545], [6.59, 6.531, 13.31], [7.063, 9.542, 13.606], [4.322, -0.373, 15.201], [3.021, 7.666, 18.266], [7.989, 6.099, 16.582], [1.337, 4.37, 17.167], [7.936, 3.588, 13.204], [5.26, 2.544, 14.507], [6.141, 4.483, 14.61], [3.065, 1.556, 17.418]]}, "run_times": ["melt and quench of 2 cells with the learned potential PET-MAD, 64 runs (161 atoms): 1,972 to 5,791 s each on 4 vCPUs (AMD EPYC, Intel Xeon).", "r²SCAN relaxation, 128 runs (161 atoms): 85 to 767 s each on 16 vCPUs (AMD EPYC, Intel Xeon).", "HSE06 single point, 4 runs (161 atoms): 411 to 1,130 s each on 16 vCPUs (AMD EPYC, Intel Xeon)."]}